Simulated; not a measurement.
{"formula": "GdAg2Si2", "space_group": "I4/mmm", "property": "electric field gradients and quadrupole couplings", "method": {"name": "r²SCAN", "program": "dft", "known_error": "In our tests on 74 crystals, none a known magnet or with a U, 83 quadrupole couplings lay typically 10% from the measured ones, but small ones can be far off, and in four salts with nearly degenerate d orbitals Fe's Mössbauer splittings were mostly 1.6 to 3 times too large."}, "notes": ["The gradients are for atoms at rest. Vzz is the tensor's principal value of largest size. A coupling is the size of eQVzz/h, for the isotope's tabulated quadrupole moment Q (Stone, IAEA, INDC(NDS)-0833, 2021).", "Spin–orbit coupling is left out, which can move the gradients at and beside Gd. In our tests it moved some heavy elements' by next to nothing, and Bi's in Bi₂Se₃ by over half.", "The gradient at Gd is less sure than the known error says: in our tests on three metals, Gd's was 0.4 to 1.6 times the measured one.", "The gradients are those of the magnetic state, whose order, uneven filling of the orbitals or slight distortion can give a site a gradient or an asymmetry that the structure's symmetry forbids. Where it makes a site's atoms differ, the largest is given. An NQR line leaves out the hyperfine field of that order, which would split it.", "The remaining notes are on the crystal's structure and ground state.", "r²SCAN can choose the wrong magnetic order in a metal."], "caution": "Some of these results are doubtful; see the notes after them.", "structure": {"cell": {"a": 4.16, "c": 10.731}, "sites": [["Gd", "2a", 0, 0, 0], ["Ag", "4d", 0, 0.5, 0.25], ["Si", "4e", 0, 0, 0.3932]], "relaxed_in": "r²SCAN", "starting_structure": "a calculated one from the Materials Project"}, "values": {"sites": {"Gd": {"Vzz_1e21_V_per_m2": 4.81, "asymmetry": 0.01, "Vzz_axis": "along c", "isotope": "155Gd", "quadrupole_coupling_size_MHz": 148, "highest_NQR_line_MHz": 73.9}, "Ag": {"Vzz_1e21_V_per_m2": -3.75, "asymmetry": 0.02}, "Si": {"Vzz_1e21_V_per_m2": 0.73, "asymmetry": 0.1}}}, "ground_state": {"method": "r²SCAN", "program": "dft", "energy_above_hull_meV_per_atom": 0, "magnetic_order": "antiferromagnetic"}, "notes_on_the_results": {"notes": ["At Ag and Si, a coarser mesh of k-points may change the gradient by up to a quarter, or by 0.04 × 10²¹ V/m² where it is small."]}, "run_times": {"this_property": ["r²SCAN single point with electric field gradients, 2 runs (10 atoms, spin-polarised): 42 s (960 k-points) and 80 s (2,160 k-points) on 16 vCPUs (AMD EPYC)."]}}